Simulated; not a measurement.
{"property": "cleavage", "host": "NiSi2", "host_structure": "fluorite-type", "plane": "(1 1 1)", "series": ["The cleavage of fluorite-type NiSi2", "The cleavage of fluorite-type crystals on (1 1 1)"], "definition": "The work of separation is the energy to part the crystal at a cut, per unit area, and so is the sum of the two new faces' energies. The rigid one moves the two sides apart with no atom relaxed, and the traction is its slope with the opening. The cut is the one with the lowest relaxed work that was found in the plane's own cell, and the lowest work also counts any wider cell that was searched. Griffith's toughness is the stress intensity at which a sharp mode-I crack on this plane releases the lowest work, by anisotropic elasticity in plane strain. It is given as a range over the directions of the crack's front. It leaves out lattice trapping and plastic flow, so a ductile metal's real toughness is far higher. The z axis is the plane's normal, so a slab's upper face is (1 1 1).", "method": "r²SCAN in VASP 6.6.1 (a patched build), on 15 atoms that are 15.5 Å thick, in a cell of 3.81 × 3.81 Å at 60°, with about 12.5 Å of vacuum once they're apart. The learned potential PET-MAD ranked 5 cuts of the plane's own cell, and searched the lowest for other forms, in 40 relaxations from shakes and bursts of heat. It searched 1 doubled cell and the 2×2 one likewise, for reconstructions and stepped cuts, in 932 more. r²SCAN then relaxed the starts that are listed, and every value and structure here is DFT's. No atom was added or removed, and a reconstruction of a longer period would be missed. Proposed forms in which a layer peels off were left out, since in a metastable crystal they begin another phase. So were clean faces on which the search's heat or hard shakes had put an atom on another element's site, or sunk one metal below another, which takes diffusion. The slab's middle, with 3 of its atoms, was held as in the crystal. The rest was relaxed on 64 k-points, and the energy is on 147 k-points, with Methfessel–Paxton smearing of 0.2 eV and, where its faces differ, a dipole correction. A relaxation had that only if the slab has a gap and its two vacuum levels differ by over 1 eV. The closed cell has the same points in the plane, and its cut was opened by lengthening its third vector, with fewer points along that as it opens, which can move the curve's tail by up to 3% of the work. All values are from plane waves to 600 eV and the PAW datasets Ni_sv_GW and Si. Stresses were corrected for the basis's Pulay stress. Moments, parallel on each face, were tried on any d elements among the atoms that lose bonds. A magnetic state is given if it's over 4 meV lower, so where moments are just setting in, a traction can be too high by a few per cent of the peak. PBEsol, RPBE and r²SCAN+rVV10 repeated the key energies, and the traction at r²SCAN's peak, as single points on its structures, strained to their own lattices, but for r²SCAN+rVV10, which is on r²SCAN's. The other functionals had the starting moments of r²SCAN's magnetic states, and tried no others. Bader's charges are from critic2. Neighbours are listed out to 2.84 Å, or to 1.22 times the nearest one's distance if that is more, and gaps are those on the k-mesh. There is no spin–orbit coupling, zero-point motion or temperature.", "known_errors": "The main method missed its check against published measurements, most of them taken from abstracts or at second hand: Griffith's toughness was off by 64% (1.3 MPa√m) at the median of 12 measured planes of metallic crystals, and too low in 9, as plastic flow adds to the real one, and the order was right in 60% of the pairs whose measurements differ by over 30%. The plane of lowest toughness was one that is seen to cleave most readily in 36 of 47 crystals. In a sample of planes, a finer k-mesh or a thicker slab moved the work by under 1%, but by 3% where a face reconstructs deeply. Single points in a second code, our DFT code, on the same structures gave most works within 2%, and all within about 4%. With dispersion a slab still attracts its images: twice the vacuum raised such functionals' works by up to 0.013 J/m², which is 3% of a layered crystal's. A harder search of the wider cells was then added wherever a wider form competes, except in metallic elements, but such a plane may have a still lower one. The traction is that of the cut of the lowest rigid work, and on the learned potential another cut's peak is over 10% lower in 4% of planes.", "rigid_work_of_separation_J_per_m2": {"r2SCAN": 2.43, "PBEsol": 2.59, "RPBE": 1.913, "r2SCAN+rVV10": 2.9}, "relaxed_work_of_separation_J_per_m2": {"r2SCAN": 2.3, "PBEsol": 2.48, "RPBE": 1.809, "r2SCAN+rVV10": 2.76}, "agreement_on_the_lowest_work": "The methods span 0.951 J/m², or 41% of their mean size.", "peak_traction_GPa": {"r2SCAN": 24.7, "PBEsol": 23.2, "RPBE": 20.1, "r2SCAN+rVV10": 25.6}, "agreement_on_the_traction": "The methods span 5.5 GPa, or 24% of their mean size.", "opening_at_the_peak_r2SCAN_ang": 0.39, "Griffith_toughness_r2SCAN_MPa_sqrt_m": [0.66, 0.69], "stiffness_along_the_normal_r2SCAN_GPa": 299, "cut": {"bonds_broken_in_the_cell": "2 Ni–Si of 2.33 Å, 3 Si–Si of 2.69 Å", "outermost_atoms": "1 Si on both faces", "gap_between_its_atomic_planes_ang": 1.55, "bonds_broken_per_nm2": 39.8, "rigid_work_per_broken_bond_r2SCAN_eV": 0.38}, "perfect_crystal_r2SCAN": {"space_group": "Fm-3m (225)", "conventional_cell_to_which_the_indices_refer": {"a_ang": 5.384}, "atoms": [{"element": "Si", "neighbours_ang": "4 Ni at 2.331, 6 Si at 2.692", "bader_charge_e": 0.51}, {"element": "Ni", "neighbours_ang": "8 Si at 2.331", "bader_charge_e": -1.02}]}, "rigid_opening_r2SCAN": {"columns": ["opening_ang", "energy_J_per_m2", "traction_GPa"], "rows": ["0 | 0.0 | 0.39", "0.15 | 0.145 | 17.1", "0.3 | 0.462 | 23.6", "0.39 | 0.682 | 24.7", "0.45 | 0.827 | 24.1", "0.6 | 1.164 | 20.7", "0.8 | 1.522 | 15.4", "1.05 | 1.828 | 9.6", "1.4 | 2.058 | 4.74", "1.9 | 2.231 | 2.48", "2.6 | 2.34 | 1.0", "3.6 | 2.404 | 0.42", "apart | 2.433 | –"]}, "starts_on_the_coarser_mesh_r2SCAN": [{"start": "the rigid cut", "work_J_per_m2": 2.3, "ended": "as the one given"}, {"start": "a shake of the best", "work_J_per_m2": 2.29}], "relaxed_slab_r2SCAN": {"work_function_eV": 4.67, "outermost_atoms_of_either_face": [{"element": "Si", "depth_ang": 0.0, "moved_outwards_ang": -0.1, "moved_sideways_ang": 0.0, "neighbours_ang": "3 Ni at 2.310, 3 Si at 2.615", "bader_charge_e": 0.38}, {"element": "Ni", "depth_ang": 0.71, "moved_outwards_ang": -0.03, "moved_sideways_ang": 0.0, "neighbours_ang": "1 Si at 2.289, 6 Si at 2.309", "bader_charge_e": -0.97}, {"element": "Si", "depth_ang": 1.42, "moved_outwards_ang": 0.04, "moved_sideways_ang": 0.0, "neighbours_ang": "3 Ni at 2.308, 1 Ni at 2.360, 3 Si at 2.615, 3 Si at 2.709", "bader_charge_e": 0.52}], "structure": {"cell_ang": [[3.807, 0.0, 0.0], [1.903, 3.297, 0.0], [0.0, 0.0, 26.5]], "atoms_ang": ["Si 0.000 0.000 6.349", "Ni 1.903 1.099 7.060", "Si -1.903 -1.099 7.765", "Si 1.903 1.099 9.349", "Ni 3.807 2.198 10.126", "Si 0.000 0.000 10.913", "Si 3.807 2.198 12.467", "Ni 5.710 3.297 13.244", "Si 1.903 1.099 14.021", "Si 5.710 3.297 15.574", "Ni 7.614 4.396 16.362", "Si 3.807 2.198 17.138", "Si 7.614 4.396 18.722", "Ni 9.517 5.495 19.427", "Si 5.710 3.297 20.138"]}}, "run_times": ["r²SCAN relaxation of the crystal, in VASP (3 atoms): 333 s on 16 vCPUs (AMD EPYC).", "a search of cuts and their faces on the learned potential PET-MAD (15 atoms): 93 s on 16 vCPUs (Intel Xeon).", "r²SCAN relaxation of a slab, in VASP (15 atoms): 335 s on 16 vCPUs (AMD EPYC).", "r²SCAN trial of moments, in VASP (15 atoms): 369 s on 16 vCPUs (AMD EPYC).", "r²SCAN relaxation of a slab, from a shake, in VASP (15 atoms): 2,099 s on 16 vCPUs (AMD EPYC).", "r²SCAN single point of the closed cell, in VASP (15 atoms): 241 s on 16 vCPUs (AMD EPYC).", "r²SCAN single point of a slab, in VASP, 2 runs (15 atoms): 421 to 514 s each on 16 vCPUs (AMD EPYC, Intel Xeon).", "r²SCAN single point of a partly opened cut, in VASP, 11 runs (15 atoms): 221 to 382 s each on 16 vCPUs (AMD EPYC, Intel Xeon).", "PBEsol relaxation of the crystal, in VASP (3 atoms): 32 s on 16 vCPUs (AMD EPYC).", "PBEsol single point of the closed cell, in VASP (15 atoms): 112 s on 16 vCPUs (Intel Xeon).", "PBEsol single point of a slab, in VASP, 2 runs (15 atoms): 101 to 132 s each on 16 vCPUs (AMD EPYC).", "PBEsol single point of a partly opened cut, in VASP (15 atoms): 116 s on 16 vCPUs (AMD EPYC).", "RPBE relaxation of the crystal, in VASP (3 atoms): 24 s on 16 vCPUs (AMD EPYC).", "RPBE single point of the closed cell, in VASP (15 atoms): 210 s on 16 vCPUs (AMD EPYC).", "RPBE single point of a slab, in VASP, 2 runs (15 atoms): 150 to 151 s each on 16 vCPUs (AMD EPYC).", "RPBE single point of a partly opened cut, in VASP (15 atoms): 159 s on 16 vCPUs (AMD EPYC).", "r²SCAN+rVV10 single point of the closed cell, in VASP (15 atoms): 288 s on 16 vCPUs (AMD EPYC).", "r²SCAN+rVV10 single point of a slab, in VASP, 2 runs (15 atoms): 225 to 380 s each on 16 vCPUs (AMD EPYC, Intel Xeon).", "r²SCAN+rVV10 single point of a partly opened cut, in VASP (15 atoms): 411 s on 16 vCPUs (AMD EPYC).", "a search of faces in a wider cell on the learned potential PET-MAD, 4 runs (30 to 60 atoms): 348 to 2,480 s each on 16 vCPUs (AMD EPYC).", "r²SCAN phonons and stiffness of the unstrained crystal, in VASP (24 atoms): 1,979 s on 32 vCPUs (AMD EPYC)."]}